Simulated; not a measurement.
{"formula": "ZrPdZn", "space_group": "P-62m", "property": "electric field gradients and quadrupole couplings", "method": {"name": "r²SCAN", "program": "our DFT code", "known_error": "In our tests on 74 crystals, 83 quadrupole couplings of various elements lay typically 10% from the measured ones, and within 25% four times in five, though small ones can be far off."}, "notes": ["The gradients are for atoms at rest. Vzz is the tensor's principal value of largest size. A coupling is the size of eQVzz/h, for the isotope's tabulated quadrupole moment Q (Stone, IAEA, INDC(NDS)-0833, 2021). A site's number counts its element's sites in the structure's order."], "caution": "Some of these results are doubtful; see the notes after them.", "structure": {"cell": {"a": 7.198, "c": 3.456}, "sites": [["Zr", "3f", 0.3975, 0, 0], ["Pd", "1a", 0, 0, 0], ["Pd", "2d", "1/3", "2/3", 0.5], ["Zn", "3g", 0.7314, 0, 0.5]], "relaxed_in": "r²SCAN", "starting_structure": "a calculated one from the Open Quantum Materials Database"}, "values": {"sites": {"Zr": {"Vzz_1e21_V_per_m2": -2.74, "asymmetry": 0.28, "isotope": "91Zr", "quadrupole_coupling_size_MHz": 11.7, "highest_NQR_line_MHz": 3.45}, "Pd1": {"Vzz_1e21_V_per_m2": 2.26, "asymmetry": 0.0, "isotope": "105Pd", "quadrupole_coupling_size_MHz": 36.1, "highest_NQR_line_MHz": 10.8}, "Pd2": {"Vzz_1e21_V_per_m2": 13.2, "asymmetry": 0.0, "isotope": "105Pd", "quadrupole_coupling_size_MHz": 211, "highest_NQR_line_MHz": 63.4}, "Zn": {"Vzz_1e21_V_per_m2": -1.24, "asymmetry": 0.99, "isotope": "67Zn", "quadrupole_coupling_size_MHz": 3.66, "highest_NQR_line_MHz": 0.969}}}, "ground_state": {"method": "r²SCAN", "program": "our DFT code", "energy_above_hull_meV_per_atom": 0, "magnetic_order": "none"}, "notes_on_the_results": {"notes": ["The gradient at Pd1 and Pd2 is what is left of large parts that cancel. In our repeats of gradients over 0.3 × 10²¹ V/m² that passed our other checks, our DFT code's and VASP's sizes differed by over a quarter at 3 of 36 sites of Pd and 12 of 55 of Pt.", "At Zr, Pd1 and Pd2, a coarser mesh of k-points may change the gradient by up to a quarter, or by 0.04 × 10²¹ V/m² where it is small.", "Where the asymmetry is near 1, Vzz's sign and axis say little.", "The remaining notes are on the crystal's structure and ground state.", "An estimate puts this formula's other structure higher. It rests on a stored DFT result in VASP's r²SCAN, shifted by a fit to the scale of our DFT code's r²SCAN. Only the shift depends on a structure that a learned potential relaxed."]}, "run_times": {"this_property": ["Our DFT code, r²SCAN single point with electric field gradients (9 atoms, 3,456 k-points): 42 s on 16 vCPUs (Intel Xeon).", "Our DFT code, r²SCAN single point with electric field gradients (9 atoms, 1,458 k-points): 75 s on 4 vCPUs (Intel Xeon).", "Together these used 16 vCPU-minutes."]}}